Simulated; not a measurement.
{"title": "A matched pair for the selective deposition of HfO₂: Hf(MeCp)₂Me(OMe), with no inhibitor, on Cu(111) and on fluorinated HfO₂", "precursor": "Hf(MeCp)₂Me(OMe) [methoxo(methyl)bis(methylcyclopentadienyl)hafnium]", "series": ["Selective deposition: each precursor, with no inhibitor, on two surfaces. The first is bare Cu(111), and the second is amorphous HfO₂ with 6.7 F per nm²", "Selective deposition: Hf(MeCp)₂Me(OMe) [methoxo(methyl)bis(methylcyclopentadienyl)hafnium], with no inhibitor, on two surfaces. The first is bare Cu(111), and the second is each member in turn"], "method": "Plane-wave PAW DFT, on periodic slabs. Learned potentials quenched any glass and proposed the poses and paths, and r²SCAN+rVV10 refined the lowest, so it gives the structures, bond lengths and charges. The other functionals' energies are single points on those structures, with hybrids only where the slab has a gap. A lower pose or path may exist, and only a few sorts of first reaction were searched.", "known_errors": "Such calculations failed our test of whether they predict a measured selectivity. A kinetic rule, which we fixed beforehand, turned their energies into a call of growth on one surface, on the other, or with no selectivity. It was right for 22 of 50 published cases (44%), where always saying “no selectivity” is right for 25. Of the 25 selective cases it got 6 and had 3 backwards, and it called 9 of the other 25 selective. Where all the functionals agreed it was right for 19 of 38. On 24 further cases it got 11, as does that same guess. This tests the slabs, the energies and that rule together, and says nothing of any one energy's accuracy. The simpler comparisons of rates that are given here weren't tested themselves, and neither they nor the methods' agreement should be read as a forecast of whether or where a film grows. Each surface is one small, ideal patch, which is taken to stay as it is. A rate is that of the most reactive site that was found, however scarce, so a face with few such sites can seem as reactive as one with many. Steps, grain boundaries, dirt, later reactions, the precursor's decomposition in the gas and the growth of nuclei are left out, so a ratio of first steps' rates isn't a film's selectivity. This method's transition states missed our check against measurements: r²SCAN+rVV10 put 18 of 19, mostly of small molecules on silicon and metals, lower against the gas than experiments do, and was off by 0.38 eV on average (76% of their mean size, or 3.7 decades in a rate at 250 °C), and rev-vdW-DF2 by 0.30 eV (59%). A second check judged r²SCAN+rVV10's mean errors by pass marks that we fixed beforehand. Its measurements are mostly of small molecules, and its desorptions mostly of weakly bound ones, near 200 K. The 55 free-energy barriers to desorption from metals were 22% off, mostly too high, which passes, but is no better than guessing one value for all (rev-vdW-DF2 was 30% off, mostly too low, and misses). Without Au and Ag r²SCAN+rVV10's error is 32%, which would miss. The 31 on bare oxides and graphite were 18% off, which passes (rev-vdW-DF2 was 29% off, and misses). The 20 prefactors of desorption were 1.5 decades off, mostly too high, which only just passes, but is no better than guessing one value for all. The 16 free-energy barriers to a first reaction on metals were 26% off, mostly too low, which misses (rev-vdW-DF2 was 26% off, mostly too low, and misses). The 14 free-energy barriers to a layer's decomposition on metals were 51% off, mostly too high, which misses, and is no better than guessing one value for all (rev-vdW-DF2 was 50% off, and misses). The worst was four times too high, in a perfect layer that left its fragments no free site, and 3 more layers gave no value. The 10 chances that a precursor reacts at a collision were 4.2 decades off, too high in 8, which misses, and is no better than guessing one value for all (rev-vdW-DF2 was 4.0 decades off, too high in 8, and misses). About half of those references are our estimates from the dose that saturates a face, whereas the calculation is for its best site. The 12 chances that H₂ or CH₄ reacts at a collision with a metal were 1.6 decades off, too high in 12, which passes (rev-vdW-DF2 was 1.0 decades off, too high in 10, and passes). The 43 full layers' densities were 27% off, which misses. On metals the outcome was right for 42 of 43 molecules that react on heating, and 18 of 27 that leave whole, which misses. Another 5 of its slowest cases hadn't ended. No rate was checked for a precursor of Mo, Ru or Hf, on a native oxide, or for any precursor on a layer. The fluorinated HfO₂ slab isn't in its lowest form. The values here count from the slab as it was prepared, unless they say otherwise.", "definitions": "Energies are electronic ones, in eV, with no zero-point term. A binding energy, a top and a reaction energy count from the surface and the molecule apart, and are negative where they lie lower. A reaction's top is its highest saddle, or what stands in for one, and its products may lie higher still. Its barrier is that top above the whole molecule's bound state, as it's given. No barrier was searched between that state and the gas or a path's start, so the desorption barrier is taken as the binding's size. A reaction's values are those of the site where its path was followed, and its product may lie lower at another. A table of the fastest reaction's rates takes each method's own fastest at each temperature. A star marks what is bound to the surface, and ·H a molecule or ligand that has taken up a hydrogen.", "rates": {"about": "Rates are by transition-state theory, from each named method's energies on r²SCAN+rVV10's structures, with a value for each temperature. The spread is the range of the methods' logarithms. rev-vdW-DF2 and optB88-vdW are close kin, so their agreement shows little. Gases are ideal, with their translation, rigid rotation, symmetry number and spin. Calculated vibrations are r²SCAN+rVV10's harmonic ones, of the whole molecule and of the surface's light atoms that it engages. A small imaginary one counts as real, and any under 50 cm⁻¹ is raised to that. Estimated vibrations come from a rule of ours, which turns a gas's rigid motions into soft vibrations and is fitted to calculated ones, so their prefactors are only typical ones. On 919 calculated states, most of them outside that fit, it misses the free energy's thermal part by 12% on average (about 13-fold in a rate at 280 °C), and by far more with bulky ligands, so it's shifted to match a like calculated state where there is one. Every site is taken to cover 0.2 nm², to match the calculated one, to ignore its neighbours and to trap each molecule that strikes it while it's empty. Desorption follows from that by detailed balance. “At once” marks a constant over kT/h, about 10¹³ s⁻¹, where this theory fails and no spread is given. A reaction's rate is how fast an unreacted site is converted for good, if that were its only reaction. A product can fall back until its by-product leaves, or until a further step uses it up, which is assumed to take a second. Only the time that a site spends unreacted is counted, so a rate can exceed that step's. An H atom that splits off an arriving molecule on a metal is assumed not to return. The rate includes the wait for a molecule, so it can't exceed the collisions, and methods that all reach that limit may still differ on the barrier. Tunnelling, other conformers and a weakly bound molecule's free gliding are left out, so the spread isn't the whole error. These are single steps on an ideal face, and not rates of growth.", "celsius": [150, 250, 350], "pressures_Pa": {"precursor": 10}}, "surfaces": {"Cu(111)": {"is": "bare Cu(111)", "work_function_eV": {"r²SCAN+rVV10": 4.94}}, "fluorinated HfO₂": {"is": "amorphous HfO₂ with 6.7 F per nm²", "note": "This is one patch of 1.2 nm² of one glass, whose sites differ from each other and from other patches'.", "slab's_band_edges_from_the_vacuum_eV": {"r²SCAN+rVV10": {"highest_filled": -7.09, "lowest_empty": -2.74}, "HSE06-D3(BJ)": {"highest_filled": -7.78, "lowest_empty": -2.34}}}}, "precursor_on_the_clean_surfaces": {"Cu(111)": {"cell": "1.48 nm², 108 atoms before the gas, 3×3 k-points and 540 eV", "whole_molecule": {"held_by": "no bond or hydrogen bond, going by distances", "shortest_distances_Å": {"its H to the face's Cu": 1.98}, "bader_charge_of_the_bound_molecule_e": 0.03, "binding_energy_eV": {"r²SCAN+rVV10": -1.19, "rev-vdW-DF2": -0.87, "optB88-vdW": -1.08, "spread": "0.32 eV (27%)"}, "vibrations": "calculated", "desorption": {"log10_prefactor_per_second_at_250_C": 18.1, "log10_rate_constant_per_second": {"r²SCAN+rVV10": [4.6, 7.2, 9.0], "rev-vdW-DF2": [8.3, 10.2, 11.5], "optB88-vdW": [5.9, 8.3, 9.8], "spread": [3.7, 3.0, 2.5]}}}, "fastest_reaction_by_r²SCAN+rVV10_at_250_C": {"equation": "Hf(MeCp)₂Me(OMe) → C₁₄H₁₉HfO* + H*, by C–H scission", "doubts": ["Some of these results are doubtful; see the notes after them."], "sort": "scission of one of its C–H bonds", "lengths_at_its_top_Å": {"C–H, parting": 1.7}, "bader_charge_of_the_gas's_atoms_at_its_end_e": -0.62, "barrier_eV": {"r²SCAN+rVV10": 1.13, "rev-vdW-DF2": 1.34, "optB88-vdW": 1.42, "spread": "0.29 eV (26%)"}, "reaction_energy_eV": {"r²SCAN+rVV10": -1.23, "rev-vdW-DF2": -0.53, "optB88-vdW": -0.6, "spread": "0.70 eV (57%)"}, "vibrations": "calculated", "log10_prefactor_per_second_at_250_C": 10.9, "notes_on_the_results": {"doubts": ["By r²SCAN+rVV10 at 250 °C its H could return within a second, so its rate holds only if that H is carried off.", "Its reaction energy is that of a lower form of the product, to which no way was calculated."]}}, "log10_rate_of_the_fastest_reaction_per_site_per_second": {"r²SCAN+rVV10": [-1.3, -1.9, -2.1], "rev-vdW-DF2": [-7.6, -6.8, -6.2], "optB88-vdW": [-6.1, -5.6, -5.2], "spread": [6.3, 4.9, 4.1]}, "other_reactions": [{"equation": "Hf(MeCp)₂Me(OMe) → Hf(MeCp)₂(OMe)* + Me*", "doubts": ["Some of these results are doubtful; see the notes after them."], "r²SCAN+rVV10": {"reaction_energy_eV": -1.2}, "notes_on_the_results": {"doubts": ["Its top is a constrained structure, and no saddle.", "At 250 °C its product mostly falls back."]}}]}, "fluorinated HfO₂": {"cell": "1.19 nm², 97 atoms before the gas, 1×1 k-points and 570 eV", "whole_molecule": {"held_by": "1 bond between its O and the face's Hf", "shortest_distances_Å": {"its O to the face's Hf": 2.28}, "its_most_stretched_bond": "Hf–O, by 8%", "bader_charge_of_the_bound_molecule_e": 0.1, "binding_energy_eV": {"r²SCAN+rVV10": -2.0, "rev-vdW-DF2": -1.58, "optB88-vdW": -2.03, "HSE06-D3(BJ)": -2.2, "ωB97M-V": -2.18, "spread": "0.62 eV (31%)"}, "vibrations": "calculated", "desorption": {"log10_prefactor_per_second_at_250_C": 20.6, "log10_rate_constant_per_second": {"r²SCAN+rVV10": [-1.7, 2.6, 5.4], "rev-vdW-DF2": [3.3, 6.6, 8.8], "optB88-vdW": [-2.1, 2.2, 5.2], "HSE06-D3(BJ)": [-4.2, 0.6, 3.8], "ωB97M-V": [-4.0, 0.7, 3.9], "spread": [7.5, 6.0, 5.0]}}}, "fastest_reaction_by_r²SCAN+rVV10_at_250_C": {"equation": "F* + Hf(MeCp)₂Me(OMe) → OMe* + Hf(MeCp)₂MeF", "doubts": ["Some of these results are doubtful; see the notes after them."], "sort": "a swap of its OMe for the face's F", "lengths_at_its_top_Å": {"Hf–O, parting": 3.19, "Hf–F, forming": 2.04, "O–Hf, forming": 2.01}, "barrier_eV": {"r²SCAN+rVV10": 0.91, "rev-vdW-DF2": 0.78, "optB88-vdW": 0.86, "HSE06-D3(BJ)": 1.01, "ωB97M-V": 0.96, "spread": "0.23 eV (25%)"}, "reaction_energy_with_the_by_product_in_the_gas_eV": {"r²SCAN+rVV10": -0.22, "rev-vdW-DF2": -0.2, "optB88-vdW": -0.21, "HSE06-D3(BJ)": -0.23, "ωB97M-V": -0.21, "spread": "0.03 eV (14%)"}, "desorption_barrier_of_the_by_product_eV": {"r²SCAN+rVV10": 1.15, "rev-vdW-DF2": 0.85, "optB88-vdW": 1.26, "HSE06-D3(BJ)": 1.3, "ωB97M-V": 1.33, "spread": "0.48 eV (42%)"}, "vibrations": "calculated", "log10_prefactor_per_second_at_250_C": 12.3, "notes_on_the_results": {"doubts": ["Its saddle is very loose, or another motion's."]}}, "log10_rate_of_the_fastest_reaction_per_site_per_second": {"r²SCAN+rVV10": [0.7, 3.4, 3.4], "rev-vdW-DF2": [2.9, 2.3, 1.2], "optB88-vdW": [0.3, 3.6, 3.8], "HSE06-D3(BJ)": [-1.5, 2.3, 3.7], "ωB97M-V": [-1.5, 2.5, 3.8], "spread": [4.4, 1.3, 2.6]}, "other_reactions": [{"equation": "Hf(MeCp)₂Me(OMe) → Hf(MeCp)₂(OMe)* + Me*", "doubts": ["Some of these results are doubtful; see the notes after them."], "r²SCAN+rVV10": {"reaction_energy_eV": -1.48}, "notes_on_the_results": {"doubts": ["At 250 °C its product mostly falls back.", "Another proposed path, which might be lower, came to nothing in DFT.", "On its path the molecule comes near its periodic image, so the values include that contact.", "Its reaction energy is that of a lower form of the product, to which no way was calculated."]}}, {"equation": "F* + Hf(MeCp)₂Me(OMe) → Me* + Hf(MeCp)₂F(OMe)", "doubts": ["Some of these results are doubtful; see the notes after them."], "r²SCAN+rVV10": {"reaction_energy_with_the_by_product_in_the_gas_eV": 0.12}, "notes_on_the_results": {"doubts": ["Another proposed path, which might be lower, came to nothing in DFT."]}}]}}, "comparison": {"about": "These are calculated steps on ideal slabs, and no forecast of whether or where a film grows, even where the methods agree. A rule that we built on such steps called 22 of 50 published cases of selective deposition rightly (44%), where always saying “no selectivity” gets 25. What follows comes from the same states as the rates above. The precursor's uptake is how often an empty site gains it for at least a second. Where the bound molecule stays that long, every collision is assumed to count, less any that a calculated saddle before that state turns back. Otherwise it's the collisions times the chance of its likeliest reaction that leaves its central atom there. It has a range where a product can fall back or carry that atom off, or where the whole molecule, if it ignored its neighbours, would fill most sites but leaves within a second, as the further step that uses that state up takes a second or no time. Where r²SCAN+rVV10 has a by-product leave within that second, its calculated exit is the further step, and gives no range.", "log10_of_the_precursor's_uptake_on_Cu(111)_over_that_on_fluorinated HfO₂": {"r²SCAN+rVV10": ["-5.3 to -0.1", "-5.9 to 6.1", "-6.0 to 7.3"], "rev-vdW-DF2": ["-11.7 to 4.6", "-9.3 to 6.2", "-8.0 to 7.3"], "optB88-vdW": ["-10.3 to -2.1", "-9.7 to 3.1", "-9.2 to 4.7"], "spread": [6.7, 3.8, 3.2]}, "at_250_C": "By r²SCAN+rVV10, on Cu(111) the precursor is taken up by reacting (Hf(MeCp)₂Me(OMe) → C₁₄H₁₉HfO* + H*, by C–H scission), at about 10^-2 s⁻¹, or at very roughly 10^3 s⁻¹ if the product of another path (Hf(MeCp)₂Me(OMe) → Hf(MeCp)₂(OMe)* + Me*), which can fall back, is used up at once. On Cu(111) that holds only if the H that it loses doesn't return. On fluorinated HfO₂ the precursor is taken up by reacting (Hf(MeCp)₂Me(OMe) → Hf(MeCp)₂(OMe)* + Me*), at about 10^-3 s⁻¹, or at about 10^4 s⁻¹ if the whole molecule, which fills most sites but leaves within a second, is used up at once. On fluorinated HfO₂ that uptake is an empty site's, but most sites hold the whole molecule, and so react at about 10^-5 s⁻¹. On fluorinated HfO₂ that reaction may have an easier way than the one that is given, so the rate may be too low. On fluorinated HfO₂ the precursor also reacts and leaves again (F* + Hf(MeCp)₂Me(OMe) → OMe* + Hf(MeCp)₂MeF), at about 10^3 s⁻¹, which doesn't deposit its central atom but changes the face. On fluorinated HfO₂ the precursor also reacts and leaves again (F* + Hf(MeCp)₂Me(OMe) → Me* + Hf(MeCp)₂F(OMe)), at about 10^-1 s⁻¹, which doesn't deposit its central atom but changes the face. Its calculated uptake is left undecided between the two by all 3 methods."}, "run_times": {"about": "Measured hours of all the calculations that this pair draws on, most of which other records share. A card is a GPU.", "programs": ["dft", "dft", "PET-MAD-S 1.6.0", "dft-python", "simple-dftd3 1.7"], "r²SCAN+rVV10": {"core_hours": 1990.45}, "rev-vdW-DF2": {"core_hours": 86.95}, "optB88-vdW": {"core_hours": 69.27}, "HSE06-D3(BJ)": {"core_hours": 77.79, "card_hours": 0.01}, "ωB97M-V": {"core_hours": 269.3, "card_hours": 0.01}, "searches, and other runs": {"core_hours": 318.54, "card_hours": 0.15}}}